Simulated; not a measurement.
{"formula": "Mg2Rh5BeB2", "space_group": "P4/mbm", "property": "relaxed structure and formation energy", "method": {"name": "r²SCAN", "program": "dft", "known_error": "On alloys and other crystals with few anions or none in our tests, it missed measured formation enthalpies by 0.05 eV per atom and volumes by 1.5% on average. Its competing phases and elements may have used one too. Put on one zero, their energies agreed within 0.13 meV per atom in nine of ten, but about one magnetic run in fifty ended in another state."}, "notes": ["A learned potential took the relaxation's first steps, and DFT finished it. No distortion of lower symmetry was looked for, except any that an order of spins or orbitals brings, so the crystal may be unstable against one.", "The hull is built from a list of measured and predicted phases of these elements, in the same method. Most of those were relaxed by a learned potential and then loosely by DFT, which in a few left the potential's cell as it was.", "In our tests the cohesive energies of 22 transition metals missed by 0.4 eV per atom on average, and a compound carries its elements' errors in proportion.", "The states at the Fermi level are averaged over about 0.1 eV.", "A label such as Rh1 counts that element's sites, in the structure's order.", "Our list of phases has no other structure of this formula, so none was compared."], "values": {"formation_energy_eV_per_atom": -0.641, "energy_above_hull_meV_per_atom": 0, "cohesive_energy_eV_per_atom": 5.32, "band_gap_eV": 0.0, "states_at_fermi_level_per_eV_per_atom": 0.28, "unenhanced_sommerfeld_coefficient_mJ_per_K2_per_mol_of_atoms": 0.67, "density_g_per_cm3": 8.23, "volume_Å3_per_atom": 11.98, "magnetic_order": "none", "dimensions_of_bonding": 3, "is_polar": false, "nearest_neighbours_Å": {"Rh–B": 2.14, "Rh–Be": 2.46, "Mg–B": 2.52}, "neighbours": {"Mg": "3 B (1 at 2.52 and 2 at 2.82 Å), 10 Rh (2 at 2.68, 4 at 2.75 and 4 at 2.87 Å) and 2 Mg at 2.87 Å", "Rh1": "4 B at 2.21 Å, 4 Mg at 2.68 Å and 6 Rh (4 at 2.75 and 2 at 2.87 Å)", "Rh2": "2 B at 2.14 Å (84° apart), 2 Be at 2.46 Å, 4 Mg (2 at 2.75 and 2 at 2.87 Å) and 6 Rh at 2.75 to 2.88 Å", "Be": "8 Rh at 2.46 Å [cube]", "B": "6 Rh (4 at 2.14 and 2 at 2.21 Å) and 3 Mg (1 at 2.52 and 2 at 2.82 Å)"}, "shortest_distances_of_other_pairs_Å": {"Be–Be": 2.87, "Mg–Be": 3.37}, "lowest_mixture_of_other_formulas": [{"formula": "Mg3Rh5B2", "space_group": "P4/mbm", "share_of_atoms": 0.667, "formation_energy_eV_per_atom": -0.598, "structure_is_from": "the Materials Project"}, {"formula": "Rh2BeB", "space_group": "Cmcm", "share_of_atoms": 0.267, "formation_energy_eV_per_atom": -0.574, "structure_is_by_analogy": true}, {"formula": "RhBe", "space_group": "Pm-3m", "share_of_atoms": 0.067, "formation_energy_eV_per_atom": -0.631, "structure_is_from": "the Materials Project"}], "energy_above_that_mixture_meV_per_atom": -47}, "structure": {"cell": {"a": 9.141, "c": 2.867}, "sites": [["Mg", "4g", 0.1752, 0.6752, 0], ["Rh", "2c", 0, 0.5, 0.5], ["Rh", "8j", 0.0702, 0.2073, 0.5], ["Be", "2a", 0, 0, 0], ["B", "4g", 0.37, 0.87, 0]], "relaxed_in": "r²SCAN", "before_relaxation": {"source": "a calculated one from the Materials Cloud three-dimensional crystals database, as copied in the data set Massive Atomic Diversity", "space_group": "P4/mbm", "cell": {"a": 9.104, "c": 2.848}, "sites": [["Mg", "4g", 0.1754, 0.6754, 0], ["Rh", "2c", 0, 0.5, 0.5], ["Rh", "8j", 0.0694, 0.2071, 0.5], ["Be", "2a", 0, 0, 0], ["B", "4g", 0.37, 0.87, 0]]}}, "notes_on_the_results": {"notes": ["The formation energy is relative to hcp Mg, fcc Rh, hcp Be and α-rhombohedral B.", "The relaxed crystal is itself among the listed phases, one from Alexandria.", "No lower state came from starting with parallel spins.", "Its electrons could fill whole bands, but these overlap the next by at least 1.67 eV."]}, "run_times": {"relaxation_and_ground_state": ["The learned potential PET-MAD, first guess at the structure, which DFT may not use (20 atoms): 9 s on 4 vCPUs (AMD EPYC).", "r²SCAN single point, 4 runs (20 atoms): from 13 s (40 k-points, spin-polarised) to 24 s (144 k-points, spin-polarised, light settings) on 4 vCPUs (AMD EPYC), summing to 68 s.", "r²SCAN single point (20 atoms, 352 k-points): 6 s on 16 vCPUs (AMD EPYC).", "r²SCAN relaxation (20 atoms, 144 k-points, 4 steps): 24 s on 4 vCPUs (Intel Xeon 6975P-C).", "r²SCAN relaxation (20 atoms, 352 k-points, 4 steps): 4 s on one H100 GPU.", "r²SCAN single point with band energies (20 atoms, 180 k-points, bands at 120 k-points): 41 s on 4 vCPUs (Intel Xeon 6975P-C).", "Together these used 11 vCPU-minutes and 4 s of an H100."]}}